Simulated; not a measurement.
{"material": "amorphous SiO₂/largely crystalline HfO₂ with an oxide layer of 75% Ga and 25% Ba", "family": "dipole layers between amorphous silica and largely crystalline hafnia", "design": {"dopant": "Ga", "codopant": "Ba", "share": 25}, "added_cations_1e14_per_cm2": {"Ba": 1.81, "Ga": 5.44}, "method": "Learned potentials made this structure. NEP89 quenched the two films, and PET-MAD relaxed them, and then, with every mass set to 25 u, melted the middle of the stack at 5000 K, held it at 3200 K for 4.5 ps, cooled it to 1400 K in 9 ps and then to 100 K, and relaxed it. r²SCAN at 500 eV (PAW, Γ point, dipole correction) then relaxed it for up to 12 steps, towards 0.12 eV/Å. Atoms tagged 0 stayed where the potentials put them, and those tagged 2 moved as one body. The undoped stacks' and crystalline oxides' values were calculated beforehand in the DFT code, with the same PAW files. A threshold shift is the vacuum step of a blank, which is the same stack with a layer of HfO₂, less this stack's.", "check_against_measurements": "This method missed its check: for six elements, differences between mean shifts were 0.32 V off, where 0.25 was allowed and predicting no change gives 0.44. That supports a large change's direction, and not its size. The other quantities are unchecked. No measured shift was compared for Ba. No measured shift was compared for Ga.", "limits": "There is no silicon channel, gate metal or fixed charge, and the layer was put at the interface by hand. The potentials have no explicit long-range electrostatics. PET-MAD's energies favour large dipoles more than r²SCAN's do, so it probably exaggerates differences between layers. The slab's free faces can set its gap. The melt's height is fixed by an assumed volume for each oxide, which the added thickness mostly repeats.", "note": "This is one small glass. Its step scatters from glass to glass by 0.6 to 1.2 V, depending on the layer, so only the mean of many is a prediction. A state's shares are as the DFT code divides it among the atoms, and another division would give other shares.", "zero_of_the_shifts": "The blank only adds HfO₂ to HfO₂, which should shift nothing, yet its vacuum step lies 0.26 ± 0.05 V from that of the stack with no layer, for an unknown cause. So the zero of these shifts is unsure by about that much, and those from the blank were mostly more negative than the measured ones.", "threshold_shift_of_all_cells_V": {"mean": -0.39, "standard_error": 0.079, "cells": 128, "mean_from_the_stack_with_no_layer": -0.126}, "r2SCAN": {"vacuum_step_hafnia_less_silica_eV": -1.62, "slab_gap_eV": 1.781, "highest_filled_state_shares": {"O": 0.94, "Si": 0.06, "Hf": 0.0, "Ga": 0.0, "Ba": 0.0}, "lowest_empty_state_shares": {"O": 0.54, "Si": 0.26, "Hf": 0.03, "Ga": 0.17, "Ba": 0.01}, "threshold_shift_V": -0.238, "largest_force_left_eV_per_angstrom": 0.918, "dopants": {"Ba": {"effective_coordination_number": 7.26, "oxygen_bond_angstrom": 2.789, "share_of_its_oxygens_on_Si": 0.33, "share_of_its_oxygens_on_Hf": 0.67}, "Ga": {"effective_coordination_number": 3.84, "oxygen_bond_angstrom": 1.849, "share_of_its_oxygens_on_Si": 0.42, "share_of_its_oxygens_on_Hf": 0.47}}, "Si_O_Si_bridges": 42, "oxygens_on_one_Si": 11, "O_O_bonds": 0}, "structure_from_the_learned_potentials": {"cell_angstrom": [10.5, 10.5, 29.0], "elements": "O O Si O Si O O O O O Si Si O O O O O O O Si O O Si O O O O O Si O O O O Si O Si O Si O O Si O O O Si O O O Si O Si Si Si Si Si O O O O O O O O O Si Si Si Si O Si O Si Hf O O O Hf Hf O O O O O O Hf Hf O O O O O O O O O O O O O O O Hf Hf O O Hf Hf O O Hf Hf O O O Hf O O Hf Hf Hf O Hf O O O O O Hf O O Hf Hf O Hf O O O O Hf Hf O O Hf Hf Ga Ga Ba Ga Ga O Ga Ga O O O O O O O O O Ba O", "tags": "0001001101111000001110110011010100000101011001001011111111001111100000001122122121212221211112212222221121111222212211221121211222112111121211121111111111111111111", "positions_angstrom": [[3.497, 2.172, 6.318], [4.709, 10.22, 8.646], [0.591, 2.062, 8.68], [7.478, 2.597, 9.314], [2.102, 1.363, 6.329], [1.678, 7.81, 5.221], [0.745, 1.736, 10.258], [4.945, 2.338, 12.892], [9.574, 1.588, 8.337], [8.498, 0.507, 10.557], [6.853, 3.991, 9.763], [0.83, 3.82, 12.856], [5.58, 3.805, 10.752], [1.025, 2.388, 5.663], [9.637, 4.157, 6.412], [4.038, 8.484, 5.873], [7.383, 0.137, 8.288], [5.687, 0.768, 6.478], [4.993, 8.411, 10.6], [5.554, 3.748, 12.369], [1.844, 4.943, 12.32], [10.448, 8.305, 8.954], [4.673, 0.996, 9.639], [7.94, 4.816, 10.639], [1.365, 6.654, 7.601], [8.922, 6.267, 8.032], [9.563, 6.759, 10.766], [2.316, 7.904, 9.86], [2.509, 8.99, 5.979], [8.57, 9.174, 12.341], [2.26, 10.498, 5.453], [3.49, 1.194, 10.772], [4.19, 7.248, 8.249], [8.236, 1.189, 9.156], [9.948, 6.637, 5.686], [6.011, 10.142, 7.62], [7.526, 5.428, 5.992], [3.943, 7.488, 9.92], [5.747, 3.474, 6.393], [4.165, 10.461, 13.138], [4.978, 2.168, 6.933], [9.814, 4.024, 12.285], [1.541, 2.38, 12.573], [4.911, 2.234, 8.576], [9.001, 5.64, 6.54], [8.467, 6.147, 13.036], [5.216, 6.1, 6.353], [1.629, 1.094, 7.877], [0.819, 1.148, 11.782], [0.963, 3.523, 8.04], [3.285, 5.755, 12.347], [9.556, 7.042, 9.258], [4.068, 10.144, 14.736], [4.612, 0.997, 12.015], [8.354, 4.758, 12.211], [3.731, 6.098, 10.836], [4.463, 4.771, 12.985], [1.463, 10.226, 12.162], [6.573, 4.87, 8.446], [2.074, 9.091, 7.531], [5.97, 1.888, 16.296], [5.784, 0.834, 10.858], [9.855, 1.107, 12.539], [7.086, 3.954, 12.916], [8.494, 0.254, 12.153], [6.244, 4.941, 6.839], [4.938, 7.596, 6.881], [1.471, 7.997, 8.527], [6.199, 8.6, 7.153], [1.042, 6.544, 6.002], [1.518, 5.007, 5.718], [0.704, 3.779, 6.438], [9.905, 9.359, 19.514], [5.649, 2.032, 19.14], [6.394, 6.527, 21.964], [9.894, 4.004, 21.774], [6.583, 3.638, 19.625], [8.144, 5.412, 22.256], [8.14, 9.291, 23.71], [8.15, 10.443, 20.133], [6.394, 4.003, 21.772], [8.12, 5.262, 20.169], [2.894, 6.527, 21.966], [0.954, 2.791, 19.538], [4.643, 5.413, 22.256], [1.142, 0.164, 22.242], [8.147, 6.852, 23.776], [8.831, 2.318, 15.338], [9.893, 1.284, 21.956], [1.188, 0.045, 20.102], [8.147, 9.944, 15.879], [0.322, 0.043, 15.043], [3.721, 0.888, 15.691], [4.641, 9.292, 23.714], [4.644, 6.852, 23.779], [1.201, 5.291, 20.058], [6.391, 9.255, 21.761], [4.642, 4.038, 23.725], [9.894, 6.53, 21.954], [4.642, 1.596, 23.771], [9.894, 9.258, 21.759], [6.394, 8.002, 23.347], [4.622, 6.154, 18.134], [4.654, 10.059, 20.108], [2.894, 9.253, 21.76], [7.852, 6.465, 18.426], [9.845, 4.075, 19.654], [2.902, 10.374, 18.06], [8.387, 2.879, 19.24], [1.143, 5.412, 22.255], [9.894, 8.0, 23.341], [1.144, 4.038, 23.727], [1.143, 1.596, 23.773], [4.587, 4.881, 20.005], [2.894, 8.001, 23.347], [2.893, 1.279, 21.955], [2.792, 9.072, 14.842], [4.776, 1.013, 17.679], [9.894, 2.746, 23.354], [6.393, 2.745, 23.352], [3.252, 2.429, 18.283], [1.426, 1.294, 18.264], [8.142, 4.038, 23.729], [8.328, 8.055, 19.511], [2.892, 4.003, 21.771], [1.566, 6.686, 16.233], [0.209, 7.856, 13.713], [4.642, 0.163, 22.24], [1.139, 6.851, 23.776], [6.393, 1.28, 21.958], [7.343, 1.145, 15.098], [2.767, 3.916, 19.611], [8.143, 1.596, 23.775], [2.797, 9.191, 19.672], [2.776, 5.079, 17.994], [6.412, 4.958, 18.074], [5.979, 7.387, 19.021], [1.142, 9.291, 23.713], [1.218, 6.66, 18.237], [8.143, 0.166, 22.241], [6.054, 9.847, 17.78], [0.704, 3.751, 14.481], [6.547, 9.262, 19.674], [2.893, 2.745, 23.35], [9.415, 7.632, 12.444], [0.085, 2.003, 15.168], [3.272, 3.488, 15.573], [9.916, 9.69, 16.445], [6.683, 8.808, 16.318], [3.104, 6.88, 13.453], [1.194, 9.397, 13.77], [3.026, 7.205, 15.238], [10.205, 8.209, 17.509], [3.18, 7.516, 18.661], [7.524, 7.24, 16.601], [4.447, 6.575, 16.22], [10.17, 0.24, 17.974], [7.346, 0.835, 13.134], [1.133, 2.278, 16.602], [0.982, 8.05, 19.72], [5.521, 9.509, 15.106], [9.726, 5.942, 15.364], [9.816, 5.521, 18.126]]}, "structure_after_r2SCAN": {"cell_angstrom": [10.5, 10.5, 29.0], "elements": "O O Si O Si O O O O O Si Si O O O O O O O Si O O Si O O O O O Si O O O O Si O Si O Si O O Si O O O Si O O O Si O Si Si Si Si Si O O O O O O O O O Si Si Si Si O Si O Si Hf O O O Hf Hf O O O O O O Hf Hf O O O O O O O O O O O O O O O Hf Hf O O Hf Hf O O Hf Hf O O O Hf O O Hf Hf Hf O Hf O O O O O Hf O O Hf Hf O Hf O O O O Hf Hf O O Hf Hf Ga Ga Ba Ga Ga O Ga Ga O O O O O O O O O Ba O", "tags": "0001001101111000001110110011010100000101011001001011111111001111100000001122122121212221211112212222221121111222212211221121211222112111121211121111111111111111111", "positions_angstrom": [[3.497, 2.172, 6.318], [4.709, 10.22, 8.646], [0.591, 2.062, 8.68], [7.487, 2.598, 9.272], [2.102, 1.363, 6.329], [1.678, 7.81, 5.221], [0.772, 1.826, 10.274], [4.973, 2.461, 12.849], [9.574, 1.588, 8.337], [8.493, 0.509, 10.559], [6.955, 4.018, 9.739], [1.017, 3.886, 12.785], [5.697, 3.888, 10.738], [1.025, 2.388, 5.663], [9.637, 4.157, 6.412], [4.038, 8.484, 5.873], [7.383, 0.137, 8.288], [5.687, 0.768, 6.478], [4.93, 8.523, 10.628], [5.677, 3.835, 12.338], [2.089, 4.762, 12.011], [10.448, 8.305, 8.954], [4.69, 0.998, 9.626], [8.14, 4.736, 10.598], [1.365, 6.654, 7.601], [8.922, 6.267, 8.032], [8.773, 7.31, 10.625], [2.31, 7.885, 9.858], [2.509, 8.99, 5.979], [8.258, 9.309, 12.53], [2.26, 10.498, 5.453], [3.54, 1.268, 10.774], [4.19, 7.248, 8.249], [8.236, 1.189, 9.156], [9.948, 6.637, 5.686], [6.011, 10.142, 7.62], [7.526, 5.428, 5.992], [3.974, 7.562, 9.909], [5.747, 3.474, 6.393], [4.353, 10.498, 13.058], [4.978, 2.168, 6.933], [9.968, 4.085, 12.308], [1.47, 2.305, 12.717], [4.911, 2.234, 8.576], [9.001, 5.64, 6.54], [8.592, 6.164, 12.973], [5.216, 6.1, 6.353], [1.629, 1.094, 7.877], [0.838, 1.127, 11.743], [0.963, 3.523, 8.04], [3.4, 5.746, 12.198], [9.285, 7.273, 9.193], [4.285, 10.119, 14.626], [4.697, 1.096, 11.977], [8.487, 4.773, 12.184], [3.854, 6.104, 10.717], [4.651, 4.928, 12.948], [1.563, 10.233, 12.014], [6.573, 4.87, 8.446], [2.074, 9.091, 7.531], [6.258, 2.21, 16.182], [5.844, 0.907, 10.817], [9.891, 1.024, 12.489], [7.214, 3.982, 12.908], [8.44, 0.338, 12.16], [6.244, 4.941, 6.839], [4.938, 7.596, 6.881], [1.471, 7.997, 8.527], [6.199, 8.6, 7.153], [1.042, 6.544, 6.002], [1.518, 5.007, 5.718], [0.704, 3.779, 6.438], [10.219, 9.533, 19.274], [5.971, 2.247, 18.983], [6.746, 6.695, 21.726], [10.246, 4.172, 21.537], [6.94, 3.852, 19.378], [8.496, 5.58, 22.019], [8.492, 9.459, 23.472], [8.49, 10.624, 19.888], [6.746, 4.171, 21.535], [8.473, 5.448, 19.933], [3.245, 6.694, 21.728], [1.28, 2.973, 19.267], [4.995, 5.581, 22.018], [1.494, 0.332, 22.004], [8.499, 7.02, 23.539], [9.268, 2.586, 15.099], [10.245, 1.452, 21.718], [1.522, 0.21, 19.873], [8.342, 10.266, 15.691], [0.588, 0.136, 14.88], [4.144, 0.881, 15.59], [4.993, 9.46, 23.476], [4.996, 7.019, 23.542], [1.547, 5.449, 19.856], [6.743, 9.423, 21.523], [4.994, 4.206, 23.488], [10.246, 6.697, 21.717], [4.993, 1.764, 23.533], [10.246, 9.426, 21.521], [6.746, 8.169, 23.109], [4.975, 6.304, 17.908], [4.996, 10.252, 19.86], [3.245, 9.421, 21.522], [8.235, 6.712, 18.17], [10.173, 4.241, 19.414], [3.22, 10.519, 17.858], [8.722, 3.061, 18.982], [1.494, 5.58, 22.017], [10.246, 8.168, 23.104], [1.496, 4.206, 23.489], [1.495, 1.764, 23.535], [4.933, 5.066, 19.754], [3.245, 8.169, 23.11], [3.244, 1.447, 21.717], [2.952, 9.11, 14.664], [5.096, 1.17, 17.547], [10.245, 2.913, 23.117], [6.745, 2.913, 23.115], [3.58, 2.565, 18.102], [1.748, 1.44, 18.026], [8.494, 4.206, 23.491], [8.644, 8.215, 19.388], [3.244, 4.17, 21.534], [1.828, 6.89, 16.078], [0.16, 8.007, 13.499], [4.994, 0.331, 22.003], [1.49, 7.019, 23.539], [6.745, 1.447, 21.721], [7.668, 1.536, 15.012], [3.106, 4.058, 19.391], [8.495, 1.764, 23.537], [3.134, 9.345, 19.44], [3.098, 5.222, 17.792], [6.796, 5.169, 17.825], [6.329, 7.581, 18.745], [1.494, 9.459, 23.475], [1.572, 6.779, 18.072], [8.495, 0.334, 22.004], [6.393, 10.044, 17.547], [1.092, 4.013, 14.384], [6.888, 9.431, 19.443], [3.245, 2.913, 23.113], [9.174, 7.832, 12.418], [0.494, 2.111, 14.912], [3.671, 3.626, 15.405], [10.102, 9.868, 16.248], [6.948, 8.995, 16.04], [2.988, 6.803, 13.312], [1.339, 9.401, 13.62], [3.3, 7.263, 15.044], [10.324, 8.394, 17.344], [3.548, 7.66, 18.458], [7.846, 7.46, 16.359], [4.694, 6.568, 15.987], [10.488, 0.424, 17.748], [7.405, 1.15, 13.096], [1.562, 2.348, 16.323], [1.32, 8.23, 19.452], [5.575, 9.253, 14.984], [10.051, 6.021, 15.182], [10.174, 5.688, 17.91]]}, "run_times": ["melt and quench of 2 cells with the learned potential PET-MAD, 64 runs (163 atoms): 2,168 to 7,586 s each on 4 vCPUs (AMD EPYC, Intel Xeon).", "r²SCAN relaxation, 128 runs (163 atoms): 116 to 710 s each on 16 vCPUs (AMD EPYC, Intel Xeon).", "HSE06 single point, 4 runs (163 atoms): 454 to 679 s each on 16 vCPUs (AMD EPYC)."]}